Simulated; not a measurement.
{"formula": "KCdSbTe3", "space_group": "P2_1/m", "property": "electric field gradients and quadrupole couplings", "method": {"name": "r²SCAN+rVV10", "program": "dft", "known_error": "In our tests on 74 crystals, 83 quadrupole couplings of various elements lay typically 10% from the measured ones, and within 25% four times in five, though small ones can be far off."}, "notes": ["The gradients are for atoms at rest. Vzz is the tensor's principal value of largest size. A coupling is the size of eQVzz/h, for the isotope's tabulated quadrupole moment Q (Stone, IAEA, INDC(NDS)-0833, 2021). A site's number counts its element's sites in the structure's order.", "Spin–orbit coupling is left out, which can move the gradients at and beside Sb and Te. In our tests it moved some heavy elements' by next to nothing, and Bi's in Bi₂Se₃ by over half.", "The remaining notes are on the crystal's structure and ground state.", "The gap in r²SCAN+rVV10 is typically 20 to 30% too narrow, by our tests.", "With spin–orbit coupling a gap in r²SCAN+rVV10 is usually too narrow, so it needn't be nearer the real one than the gap without."], "values": {"sites": {"K": {"Vzz_1e21_V_per_m2": 0.31, "asymmetry": 0.15, "isotope": "39K", "quadrupole_coupling_size_MHz": 0.454, "highest_NQR_line_MHz": 0.228}, "Cd": {"Vzz_1e21_V_per_m2": -2.96, "asymmetry": 0.63}, "Sb": {"Vzz_1e21_V_per_m2": -8.02, "asymmetry": 0.06, "Vzz_axis": "towards a neighbouring Te", "isotope": "121Sb", "quadrupole_coupling_size_MHz": 105, "highest_NQR_line_MHz": 31.6}, "Te1": {"Vzz_1e21_V_per_m2": -9.26, "asymmetry": 0.62}, "Te2": {"Vzz_1e21_V_per_m2": 24.5, "asymmetry": 0.11}, "Te3": {"Vzz_1e21_V_per_m2": -8.77, "asymmetry": 0.58}}}, "structure": {"cell": {"a": 9.371, "b": 4.481, "c": 10.454, "beta": 105.47}, "sites": [["K", "2e", 0.2031, 0.25, 0.2513], ["Cd", "2e", 0.0865, 0.25, 0.6126], ["Sb", "2e", 0.6711, 0.25, 0.1236], ["Te", "2e", 0.108, 0.25, 0.8869], ["Te", "2e", 0.5491, 0.25, 0.8432], ["Te", "2e", 0.77, 0.25, 0.4689]], "relaxed_in": "r²SCAN+rVV10", "starting_structure": "a calculated one from the Alexandria database"}, "ground_state": {"method": "r²SCAN+rVV10", "program": "dft", "energy_above_hull_meV_per_atom": 6, "magnetic_order": "none"}, "notes_on_the_results": {"notes": ["By Löwdin's projections, Sb's p orbital along the axis of Vzz holds 0.92 electrons, and the two across it 0.88 each on average. These counts move charge from anions to cations, so they compare only between sites with like neighbours, and to about 0.03 electron. In our tests an imbalance of under 0.2 electron followed the gradient poorly."]}, "run_times": {"this_property": ["r²SCAN+rVV10 single point with electric field gradients (12 atoms, 100 k-points): 12 s on 16 vCPUs (Intel Xeon).", "r²SCAN+rVV10 single point (12 atoms, 100 k-points): 22 s on 16 vCPUs (Intel Xeon).", "Together these used 9.1 vCPU-minutes."]}}